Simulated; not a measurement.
{"formula": "Ta3V(PO4)6", "space_group": "P1", "property": "magnetic ordering temperature, exchange couplings and magnons", "method": {"name": "r²SCAN+U (U = 1 eV on V) fit to collinear orders' energies, with a classical Monte Carlo", "program": "The DFT code and UppASD 6.0.2", "known_error": "On oxides and fluorides with a U it was mostly too low, and came within a quarter of the measured ordering temperature for 7 of 9 in our first test but only 1 of 11 in a second, where it gave 0.1 to 2 times the measured one, and it was far too high for a ferromagnetic iodide."}, "notes": ["These values belong to the calculated collinear order, which may well not be the real one, and another order would have others.", "The couplings are from the energies of collinear orders, with the relaxed crystal held. 14 runs were made, in cells of up to 68 atoms. The k-meshes have 12 points.", "The values leave out spin–orbit coupling.", "The remaining notes are on the crystal's structure and ground state.", "In our tests on oxides, the gap in r²SCAN with a U missed measured ones by 0.5 eV on average, and was about as often too wide as too narrow.", "r²SCAN+U can choose the wrong magnetic order, or give one to a crystal that really has none.", "With a U, an order of the d orbitals can distort a crystal far more than it really does."], "caution": "The crystal's structure or ground state is in some doubt; see the notes after the results.", "values": {"curie_temperature_K": null}, "structure": {"cell": {"a": 8.638, "b": 8.641, "c": 8.936, "alpha": 61.14, "beta": 61.14, "gamma": 60.02}, "sites": [["Ta", "1a", 0, 0, 0], ["Ta", "1a", 0.2139, 0.2167, 0.3543], ["Ta", "1a", 0.7155, 0.7182, 0.8493], ["V", "1a", 0.5013, 0.5, 0.4969], ["P", "1a", 0.1117, 0.3924, 0.6738], ["P", "1a", 0.3251, 0.8847, 0.1815], ["P", "1a", 0.3905, 0.8224, 0.6748], ["P", "1a", 0.6085, 0.3269, 0.1808], ["P", "1a", 0.8204, 0.1133, 0.6739], ["P", "1a", 0.8835, 0.6086, 0.1829], ["O", "1a", 0.0001, 0.1242, 0.51], ["O", "1a", 0.0579, 0.4272, 0.2065], ["O", "1a", 0.0667, 0.2273, 0.8425], ["O", "1a", 0.1171, 0.3671, 0.5117], ["O", "1a", 0.1422, 0.9412, 0.1472], ["O", "1a", 0.2292, 0.8598, 0.8469], ["O", "1a", 0.2896, 0.4022, 0.6505], ["O", "1a", 0.3091, 0.0555, 0.2109], ["O", "1a", 0.3445, 0.7108, 0.3404], ["O", "1a", 0.36, 0.0065, 0.5155], ["O", "1a", 0.3991, 0.6609, 0.6483], ["O", "1a", 0.4249, 0.3091, 0.2116], ["O", "1a", 0.4903, 0.8617, 0.0071], ["O", "1a", 0.5723, 0.7864, 0.6998], ["O", "1a", 0.6077, 0.3447, 0.3392], ["O", "1a", 0.6375, 0.4941, 0.0081], ["O", "1a", 0.6531, 0.2888, 0.6557], ["O", "1a", 0.7141, 0.5992, 0.3466], ["O", "1a", 0.7698, 0.1455, 0.144], ["O", "1a", 0.7862, 0.9409, 0.7003], ["O", "1a", 0.8548, 0.6413, 0.0113], ["O", "1a", 0.8649, 0.0646, 0.8421], ["O", "1a", 0.9374, 0.7718, 0.1469], ["O", "1a", 0.9403, 0.5721, 0.703]], "relaxed_in": "r²SCAN+U (U = 1 eV on V)", "starting_structure": "a guess, made by putting other elements into another crystal's structure, and relaxing or resizing it with learned potentials"}, "ground_state": {"method": "r²SCAN+U", "program": "dft", "energy_above_hull_meV_per_atom": 0, "magnetic_order": "ferromagnetic", "kind_of_order_is_decided_in_this_method": false}, "notes_on_the_results": {"notes": ["They are fitted to E = −Σ J e·e over pairs of unit vectors, so a positive J favours parallel spins. There are 6 couplings, out to 8.9 Å, which take in those of longer bonds. Of the couplings, 2 are too small to tell from none, and taken as none. The fit misses the energies by 0.00 meV per spin, where those energies span 0.01 meV per spin. The spins are V 2.0 μB, by the orders' net moments.", "No coupling reaches 0.01 meV, so its spins are as good as free, and there are no values.", "The remaining notes are on the crystal's structure and ground state.", "The crystal's structure is within 0.1 Å of space group R3.", "The crystal's relaxation began in space group R3 with 34 atoms in the primitive cell, and didn't keep that symmetry.", "The magnetic order is undecided, since the lowest states are too close to rank with confidence. The spins lie 8.6 Å or more apart and hardly couple, so they would be paramagnetic at all but the lowest temperatures."]}, "run_times": {"this_property": ["r²SCAN+U single point, 14 runs (68 atoms, 12 k-points, spin-polarised): 40 to 75 s each on 16 vCPUs (AMD EPYC), summing to 12 min."]}}